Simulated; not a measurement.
{"formula": "Cs2(N3)I", "space_group": "P4/mbm", "property": "band gap", "method": {"name": "HSE06, without phonons or spin–orbit coupling, but for the values that name the coupling", "program": "dft"}, "notes": ["The change that spin–orbit coupling makes to the gap is from HSE06 made self-consistent with it.", "The remaining notes are on the crystal's structure and ground state.", "r²SCAN makes azides too stable beside N₂. So an azide can seem stable though the real one would release energy by giving off N₂."], "values": {"band_gap_eV": 5.32, "gap_type": "indirect", "valence_top_at": "A", "conduction_bottom_at": "Z", "least_direct_gap_eV": 5.36, "least_direct_gap_at": "Z", "band_gap_with_spin_orbit_eV": 5.04, "gap_type_with_spin_orbit": "direct, or nearly so", "least_direct_gap_with_spin_orbit_eV": 5.04}, "structure": {"cell": {"a": 6.471, "c": 8.374}, "sites": [["Cs", "4e", 0, 0, 0.2606], ["N", "2c", 0, 0.5, 0.5], ["N", "4h", 0.1287, 0.6287, 0.5], ["I", "2d", 0, 0.5, 0]], "relaxed_in": "r²SCAN+rVV10", "starting_structure": "a calculated one from the Alexandria database"}, "ground_state": {"method": "r²SCAN+rVV10", "program": "dft", "energy_above_hull_meV_per_atom": 0, "band_gap_eV": 4.53, "band_gap_with_spin_orbit_eV": 4.4, "magnetic_order": "none"}, "notes_on_the_results": {"on_the_method": {"known_error": "In our tests on ten ionic halides to which it gave 4 to 6 eV, HSE06 was 1.1 to 2.6 eV narrower than the measured band gap."}}, "run_times": {"this_property": ["HSE06 single point with band energies, 2 runs (12 atoms): 11 s (18 k-points, bands at 1 k-point) and 15 s (3×3×3 k-mesh, bands at 5 k-points) on 16 vCPUs (Intel Xeon).", "HSE06+SOC single point with band energies (12 atoms, 18 k-points, bands at 1 k-point): 66 s on 16 vCPUs (Intel Xeon).", "Together these used 25 vCPU-minutes."]}}